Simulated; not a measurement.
{"formula": "Tl3Br2Cl", "space_group": "Immm", "property": "Bader charges", "method": {"name": "r²SCAN+rVV10, with Bader's analysis of the density", "program": "our DFT code", "known_error": "In our tests on over 100 crystals, our DFT code's and VASP's mean charges of an element differed by 0.01 e in the median, and by about 0.3 e at most, in perchlorates, where our DFT code's match a calculation with all the electrons."}, "notes": ["A Bader charge is not an oxidation state: in a salt it's usually smaller, and in an alloy it also counts how the atoms share the space.", "Our own script averages the atoms' charges, and gives any maximum of the density on a bond between two like atoms of a non-metal or metalloid to those atoms.", "The values leave out spin–orbit coupling.", "The remaining notes are on the crystal's structure and ground state.", "Without spin–orbit coupling, the gap in r²SCAN+rVV10 of a halide of Tl or Pb is typically about 10% too narrow.", "With spin–orbit coupling a gap in r²SCAN+rVV10 is usually too narrow, so it needn't be nearer the real one than the gap without."], "values": {"mean_charges_e": {"Tl": 0.69, "Br": -0.67, "Cl": -0.73}, "mean_basin_volumes_Å3": {"Tl": 32.6, "Br": 38.6, "Cl": 32.9}}, "structure": {"cell": {"a": 4.619, "b": 6.529, "c": 13.801}, "sites": [["Tl", "2a", 0, 0, 0], ["Tl", "4i", 0, 0, 0.3418], ["Br", "4j", 0.5, 0, 0.1701], ["Cl", "2d", 0.5, 0, 0.5]], "relaxed_in": "r²SCAN+rVV10", "starting_structure": "a calculated one from the Alexandria database"}, "ground_state": {"method": "r²SCAN+rVV10", "program": "our DFT code", "energy_above_hull_meV_per_atom": 38, "magnetic_order": "none"}, "run_times": {"this_property": ["Our DFT code, r²SCAN+rVV10 single point with Bader charges (6 atoms, 192 k-points): 21 s on 4 vCPUs (Intel Xeon)."]}}